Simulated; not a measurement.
{"formula": "Cd3BeTe4", "space_group": "I-42m", "property": "vacancy", "of": {"defect": "Te vacancy", "charge": 0}, "method": {"name": "r²SCAN+rVV10 supercell, relaxed in a fixed cell", "program": "dft", "known_error": "In 25 pure metals the vacancy's energy was 0.3 eV from the measured one on average and up to 1.1 eV off, and five vacancies other than O's in compounds with a gap were 0.2 to 1.1 eV too low; no alloy or metallic compound was checked, and of magnetic compounds only two oxides, whose O vacancies were 0.3 and 0.9 eV too high."}, "notes": ["It is in a supercell of 64 atoms that repeats every 12.6 Å.", "In the compound the chemical potential of Te is at most its element's, and wherever it is lower, the vacancy costs less by as much.", "Only the neutral defect was calculated, though in a crystal with a gap a charged one may cost less.", "The values leave out spin–orbit coupling.", "The remaining notes are on the crystal's structure and ground state.", "The gap in r²SCAN+rVV10 is typically 20 to 30% too narrow, by our tests.", "With spin–orbit coupling a gap in r²SCAN+rVV10 is usually too narrow, so it needn't be nearer the real one than the gap without."], "structure": {"cell": {"a": 6.305, "c": 12.496}, "sites": [["Cd", "2a", 0, 0, 0], ["Cd", "4d", 0, 0.5, 0.25], ["Be", "2b", 0, 0, 0.5], ["Te", "8i", 0.2248, 0.2248, 0.3857]], "relaxed_in": "r²SCAN+rVV10", "starting_structure": "a calculated one from the Alexandria database"}, "values": {"formation_energy_with_its_atom_put_in_its_element_eV": 2.62, "the_same_with_no_atom_moved_eV": 4.12, "element_as": "trigonal Te (space group P3_121)", "change_of_net_moment_muB": 0.0}, "ground_state": {"method": "r²SCAN+rVV10", "program": "dft", "energy_above_hull_meV_per_atom": 15, "magnetic_order": "none"}, "notes_on_the_results": {"notes": ["Relaxing moves the nearest atoms: 1 Be by 0.70 Å outwards; 3 Cd by 0.70 Å inwards on average. The distances that shorten by 0.4 Å or more, to under 3.6 Å, are 3 Cd–Cd from 4.44 to 3.09 Å.", "The crystal's gap in r²SCAN+rVV10 is 1.68 eV, and the vacancy leaves no level deep in it, and no free electrons or holes. Its filled levels lie in the valence band or near it, so any electrons that it frees lie that low, which doesn't rule out a deep donor.", "A learned potential (PET-OMat) gave DFT its first guess, and found no other low minimum by pushing the atoms around this vacancy. From the undistorted crystal, DFT reached the same energy."]}, "run_times": {"this_property": ["The learned potential PET-OMat, relaxations of a supercell with a vacancy (63 atoms, 1 defect position): 34 s on 16 vCPUs (AMD EPYC).", "r²SCAN+rVV10 relaxation in a fixed cell, 3 runs (9 k-points): from 76 s (64 atoms, 5 steps) to 2.0 min (63 atoms, 8 steps) on 16 vCPUs (Intel Xeon), summing to 4.9 min.", "r²SCAN+rVV10 single point, 6 runs (63 atoms): from 54 s to 3.5 min (both of those: 9 k-points, spin-polarised) on 16 vCPUs, summing to 11 min.", "r²SCAN+rVV10 single point, 2 runs (8 atoms): 11 s (72 k-points) and 22 s (128 k-points) on 4 vCPUs (Intel Xeon).", "Together these used 4.4 vCPU-hours.", "Its runs, timed or not, include those on the perfect crystal, but not any shared ones behind its element's energy."]}}